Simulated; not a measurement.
{"material": "amorphous Hf₅₃Ti₁₉Ta₁₈Zr₁₀ oxide", "nominal_atomic_percent": {"Hf": 17.15, "O": 67.64, "Ta": 5.83, "Ti": 6.15, "Zr": 3.24}, "how_its_cells_were_made": "The learned potential PET-MAD-S 1.6 cooled 6 melts of about 100 atoms (starting temperature 3800 to 4400 K) at 85 to 96 K/ps, with its pressure corrected to DFT's, to 45% of their starting temperature, and then to 300 K in a few ps. VASP, in r²SCAN+rVV10 without spin, then relaxed each glass's atoms and volume at 0 K. Springs kept the hot anions from pairing. So fast a quench leaves more disorder than a real glass has, and the composition may really crystallise or unmix.", "cell": "Number 3 of 6. One cell's values scatter about the glass's.", "atoms_in_the_cell": {"Hf": 17, "O": 67, "Ta": 6, "Ti": 6, "Zr": 3}, "structure": {"method": "A learned potential's quench, last relaxed in r²SCAN+rVV10 by our DFT code.", "cubic_cell_side_angstrom": 10.621, "positions_angstrom": {"Hf": [[4.84, 4.61, 1.99], [9.92, 2.4, 1.41], [1.28, 1.24, 9.69], [10.4, 7.17, 2.46], [4.36, 1.09, 1.54], [4.1, 3.25, 9.49], [1.47, 4.78, 0.28], [7.41, 8.66, 8.91], [3.55, 9.74, 4.45], [2.88, 8.15, 0.86], [1.87, 2.38, 6.65], [1.17, 4.35, 4.1], [9.31, 3.33, 8.93], [6.88, 1.17, 10.04], [10.12, 9.4, 10.51], [6.15, 9.03, 1.95], [9.59, 0.39, 7.13]], "O": [[7.61, 4.14, 8.15], [7.28, 7.96, 5.44], [8.77, 0.09, 5.2], [0.06, 0.73, 0.61], [5.84, 7.51, 7.93], [5.11, 4.58, 8.31], [7.58, 9.84, 3.24], [0.42, 1.32, 5.74], [6.29, 0.36, 1.18], [2.19, 2.61, 4.5], [1.05, 6.28, 9.56], [9.63, 7.33, 0.53], [2.99, 6.55, 7.55], [5.37, 2.51, 0.34], [6.23, 5.05, 0.7], [7.01, 7.27, 2.69], [6.77, 5.49, 6.08], [9.02, 5.73, 2.6], [3.22, 0.75, 5.86], [7.89, 9.76, 7.29], [2.27, 4.13, 8.94], [4.25, 9.59, 1.37], [8.45, 2.33, 10.56], [10.17, 4.96, 8.08], [7.56, 2.87, 5.17], [4.49, 6.37, 5.04], [6.81, 8.1, 0.32], [2.64, 8.44, 2.95], [1.13, 6.43, 4.08], [4.84, 9.38, 6.41], [3.04, 4.87, 3.38], [5.2, 0.44, 4.08], [5.72, 10.15, 8.96], [0.41, 3.05, 10.36], [2.66, 8.1, 5.43], [4.6, 2.74, 2.84], [1.14, 9.87, 4.35], [6.03, 0.92, 6.45], [8.28, 2.94, 2.49], [9.82, 8.15, 4.25], [2.98, 1.55, 0.16], [3.14, 9.72, 8.2], [10.03, 9.18, 2.01], [5.51, 1.99, 8.55], [0.5, 6.77, 6.77], [5.22, 8.54, 3.9], [8.24, 1.78, 7.95], [1.63, 4.32, 6.23], [10.21, 1.11, 3.09], [0.11, 9.39, 6.67], [4.32, 6.64, 2.18], [7.74, 6.52, 9.15], [0.32, 2.23, 8.01], [0.05, 10.54, 8.85], [3.06, 1.73, 8.22], [3.91, 7.63, 9.84], [3.41, 4.4, 0.56], [6.43, 4.96, 3.54], [2.91, 0.67, 3.13], [4.66, 3.08, 5.84], [8.2, 10.19, 10.09], [9.88, 4.24, 4.65], [1.52, 6.53, 1.48], [0.69, 3.8, 2.15], [1.52, 9.22, 0.06], [9.27, 4.94, 10.48], [9.48, 8.2, 8.89]], "Ta": [[0.68, 8.13, 5.55], [3.98, 8.01, 8.03], [4.55, 0.37, 7.63], [3.15, 6.75, 3.76], [8.18, 4.07, 3.88], [6.26, 6.78, 4.47]], "Ti": [[9.35, 9.96, 3.58], [1.46, 5.49, 7.75], [4.18, 2.02, 4.51], [6.52, 5.68, 7.9], [1.16, 0.97, 4.01], [9.77, 6.39, 9.3]], "Zr": [[6.81, 9.94, 5.35], [6.53, 2.92, 6.86], [7.72, 6.26, 0.89]]}}, "density": {"method": "The volume that VASP's r²SCAN+rVV10 gave after the learned potential's quench.", "known_error": "It was 4% from the measured density (root mean square) in 45 oxide glasses and dense films.", "g_per_cm3": 7.97}, "thermal_conductivity": {"method": "Calculated by the harmonic theory of Allen and Feldman, in r²SCAN+rVV10 without spin, by our plane-wave PAW DFT code. That relaxed the cell's atoms again at its volume, to 0.003 eV/Å, and found its force constants by perturbation theory, at 500 eV and Γ. They were interpolated to 4×4×4 wavevectors, with the long-ranged forces of the Born charges. A mode's diffusivity sums its couplings to the others by the heat flux, and we gave that sum's delta function a Gaussian's standard deviation of 1.2 meV, which is four spacings of the lower half of the modes. The modes have Bose–Einstein statistics, and the structure is frozen at every temperature. Anharmonicity, the long free paths of sound waves, any electrons' heat and a film's interfaces are left out.", "known_error": "It usually reads low, and it failed its check on films. For about 55 bulk oxide glasses at room temperature, it gave a median 0.8 of the measured value, and 0.65 to 1.1 for eight in ten. About a quarter of those were measured as diffusivities, which we multiplied by our own heat capacities. For 19 oxide and nitride films the median was 0.8 too, but that range was 0.5 to 1.6, and it predicted the changes between one laboratory's films no better than assuming none. In–Zn and In–Ga–Zn oxides read 0.45 to 0.75, and no oxide of Hf or Zr could be checked. Other temperatures are nearly unchecked, and the cold values can be much lower still, as Si₃N₄'s was at 100 K.", "at_300_k_w_per_m_k": 0.835, "along_x_y_and_z_at_300_k_w_per_m_k": [0.801, 0.881, 0.822], "by_temperature_w_per_m_k": {"100 K": 0.397, "150 K": 0.554, "200 K": 0.676, "250 K": 0.767, "300 K": 0.835, "400 K": 0.92, "500 K": 0.969, "600 K": 0.998}}, "dielectric_response": {"method": "Perturbation theory in r²SCAN+rVV10 by our DFT code, on a shifted 2×2×2 mesh, with the ions' part from the harmonic modes at Γ. One soft mode can dominate that part in a cell.", "known_error": "These weren't themselves checked against measurements. In 356 oxide cells both constants were a median 2% above those of a method in VASP, whose static constant erred by about 25% against measured oxides. That one was 1.6 to 1.8 times too high for five of nine films with much La or Zr, and only 0.4 to 0.6 of the four highest measured constants, those of Nb₂O₅, SrTa₂O₆, LaLuO₃ and a bismuth borate.", "electronic_dielectric_constant": 4.68, "static_dielectric_constant": 22.0, "mean_born_charges_e": {"Hf": 5.21, "O": -2.5, "Ta": 5.68, "Ti": 4.92, "Zr": 5.2}}, "run_times": ["r²SCAN+rVV10 relaxation, perturbation theory with a field and Allen–Feldman sums in our DFT code (99 atoms): 607 s on 16 vCPUs (AMD EPYC)."]}